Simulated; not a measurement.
{"formula": "CdSb2", "space_group": "I4_122", "property": "surface energy and band edges", "of": {"face": "(1 1 0)", "termination": "half a plane of Cd, with 2 Sb at 1.79 Å beneath it as cut"}, "method": {"name": "r²SCAN+rVV10 on a slab, with HSE06 for the band edges that are marked so", "program": "dft", "known_error": "In our tests on ten faces, ionisation energies were on average 0.4 eV off in HSE06 and 0.8 in r²SCAN, and up to 1.1 and 1.7 too low (MgO), and seven faces' affinities 0.3 and 0.4 eV off on average, and up to 0.9 and 1.2; the surface energy is untested."}, "notes": ["The cut leaves half of one plane on each side, and a face that ends in a whole plane can have very different values.", "The cut breaks 6.5 Cd–Sb (2.90 Å) bonds per nm², for the two new faces together.", "The slab is bare and stoichiometric. A learned potential (PET-OMat) chose its cut and starting positions, from which r²SCAN+rVV10 relaxed it, with its middle held. A reconstruction may have been missed.", "The values leave out spin–orbit coupling."], "caution": "The crystal's structure or ground state is in some doubt; see the notes after the results.", "structure": {"cell": {"a": 8.652, "c": 5.04}, "sites": [["Cd", "4a", 0, 0, 0], ["Sb", "8f", 0.4569, 0.25, 0.125]], "relaxed_in": "r²SCAN+rVV10", "starting_structure": "a calculated one from the Alexandria database", "slab": {"atoms": 48, "thickness_A": 24.5, "surface_cell": {"a": 5.04, "b": 12.24, "gamma": 90.0}}}, "values": {"surface_energy_J_per_m2": 0.52, "ionisation_energy_eV": 4.5, "electron_affinity_eV": 4.33, "ionisation_energy_hse06_eV": 4.56, "electron_affinity_hse06_eV": 4.15, "gap_at_face_eV": 0.18, "tensile_surface_stress_averaged_over_directions_N_per_m": -0.4, "outer_atoms_move_out_from_slab_middle_A": {"Cd": -0.87}}, "ground_state": {"method": "r²SCAN+rVV10", "program": "dft", "energy_above_hull_meV_per_atom": 20, "magnetic_order": "none"}, "notes_on_the_results": {"notes": ["Another cut of this face gives 0.46 J/m², as the mean of its two sides.", "The remaining notes are on the crystal's structure and ground state.", "In r²SCAN+rVV10, a gap as narrow as this crystal's is often half the real one, or less."]}, "run_times": {"this_property": ["The learned potential PET-OMat, first guess at the structure, which DFT may not use (6 atoms): 10 s on 4 vCPUs (Intel Xeon).", "The learned potential PET-OMat, screening and relaxations of candidate slabs, 3 runs (at most 128 atoms): from 69 s (1 face) to 5.6 min (13 faces) on 16 vCPUs (AMD EPYC), summing to 8.2 min.", "r²SCAN+rVV10 single point, 29 runs: from 8 s (12 atoms, 96 k-points) to 16 min (84 atoms, 30 k-points, cell with vacuum) on 16 vCPUs, summing to 73 min.", "r²SCAN+rVV10 single point, 5 runs: from 34 s (6 atoms, 165 k-points) to 2.8 min (36 atoms, 18 k-points, cell with vacuum) on 4 vCPUs (Intel Xeon), summing to 6.2 min.", "r²SCAN+rVV10 single point (48 atoms, 12 k-points, cell with vacuum): 4 s on one H100 GPU.", "r²SCAN+rVV10 relaxation in a fixed cell, 11 runs (cell with vacuum): from 57 s (42 atoms, 12 k-points, 6 steps) to 24 min (84 atoms, 6 k-points, 16 steps) on 16 vCPUs, summing to 51 min.", "r²SCAN+rVV10 relaxation in a fixed cell, 2 runs (36 atoms, cell with vacuum): 5 s (10 k-points, 5 steps) and 8 s (12 k-points, 10 steps) on one H100 GPU.", "r²SCAN+rVV10 single point with band energies, 5 runs (cell with vacuum): from 91 s (48 atoms, 15 k-points, bands at 17 k-points) to 4.8 min (42 atoms, 15 k-points, bands at 17 k-points) on 16 vCPUs, summing to 17 min.", "r²SCAN+rVV10 single point with band energies (6 atoms, 6×6×6 k-mesh, bands at 1 k-point): 18 s on 4 vCPUs (Intel Xeon).", "HSE06 single point with band energies, 2 runs (6 atoms, 6×6×6 k-mesh): 51 s (bands at 4 k-points) and 67 s (bands at 3 k-points) on 16 vCPUs (AMD EPYC).", "HSE06 single point, 6 runs (cell with vacuum): from 55 s (30 atoms, 6 k-points) to 20 min (60 atoms, 6 k-points) on 16 vCPUs, summing to 39 min.", "Together these used 51 vCPU-hours and 17 s of an H100.", "These runs were for 6 cuts of its faces together."]}}